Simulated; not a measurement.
{"formula": "Ag12ZnAl6", "space_group": "R-3", "property": "plasma frequency and Fermi velocity", "method": {"name": "r²SCAN", "program": "The DFT code and BoltzTraP2 26.3.1", "known_error": "In our tests on 28 metals, its plasma frequencies missed the measured ones by 13% in the median and were mostly too high, most of all in the magnets Fe and FeSn, at 1.7 and 2.6 times the measured."}, "notes": ["BoltzTraP2 interpolated the bands from 2754 irreducible k-points. The sums over the Fermi surface are at 300 K, without spin–orbit coupling. The plasma frequency is Drude's, unscreened. All electrons are taken to have one mean free path λ, which isn't calculated. Correlations that make electrons heavier are left out."], "values": {"plasma_frequency_eV": 5.67, "rms_fermi_velocity_1e5_m_per_s": 9.27, "resistivity_times_mean_free_path_1e-16_ohm_m2": 14.8, "lowest_plasma_frequency_eV": 5.38, "highest_plasma_frequency_eV": 6.21, "resistivity_times_mean_free_path_along_best_axis_1e-16_ohm_m2": 12.3, "resistivity_times_mean_free_path_along_worst_axis_1e-16_ohm_m2": 16.5}, "structure": {"cell": {"a": 12.422, "c": 6.995}, "sites": [["Ag", "18f", 0.0114, 0.1387, 0.6668], ["Ag", "18f", 0.0667, 0.5646, 0.6703], ["Zn", "3a", 0, 0, 0], ["Al", "18f", 0.0326, 0.2775, 0.329]], "relaxed_in": "r²SCAN", "starting_structure": "a calculated one from the Alexandria database"}, "ground_state": {"method": "r²SCAN", "program": "dft", "energy_above_hull_meV_per_atom": 32, "magnetic_order": "none"}, "notes_on_the_results": {"notes": ["The plasma frequency is 5.38 eV in the ab plane and 6.21 along c, with a root mean square of 5.67. On their own k-mesh, these sums have 0.23 states per eV and atom at the Fermi level.", "The resistivity times λ is 16.5 × 10⁻¹⁶ Ω m² in the ab plane and 12.3 along c, with a harmonic mean of 14.8."]}, "run_times": {"this_property": ["r²SCAN single point with band energies, 13 runs (19 atoms, 175 k-points): from 13 s (bands at 50 k-points) to 51 s (bands at 354 k-points) on 16 vCPUs, summing to 7.6 min.", "BoltzTraP2, band interpolation and Boltzmann transport, 5 runs (19 atoms, 6 bands): from 7 s (50 irreducible k-points) to 42 s (2,754 irreducible k-points) on 4 vCPUs (Intel Xeon), summing to 83 s.", "Together these used 2.1 vCPU-hours."]}}